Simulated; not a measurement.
{"material": "amorphous W₆₅Al₁₉Ni₁₆", "family": "amorphous metals", "design": {"base": "W", "second": "Al", "second_percent": 19, "third": "Ni", "third_percent": 16, "fourth": null, "fourth_percent": 0}, "nominal_atomic_percent": {"Al": 19.0, "Ni": 16.0, "W": 65.0}, "method": "One cell of this glass, which learned potentials quenched from the melt and DFT then relaxed. One cell's values scatter about the glass's. So fast a quench leaves more disorder than a real glass has, and the composition may really crystallise or unmix. VASP then calculated the cells in r²SCAN at one k-point, without spin. A cell counts as relaxed if no force is over 0.15 eV/Å. A learned potential proposes how the ions follow a strain, and directions in which it slides are pinned. That can leave one cell's modulus a fifth too high. The moduli are Voigt's averages, an upper bound. Neighbours are counted within the mean of their solid-angle shells, and their means are over the atoms. The mean bond length is over all those pairs. The check against measurements used each kind of bond's median instead, and not this mean. The formation energy is from the elements' crystals and molecules, whose runs had their own cutoff and k-meshes, with no correction.", "check_against_measurements": {"summary": "Against measurements on amorphous metals, this method's mean error, and its root-mean-square error in a change, were: density 3% high and 9% (31 cases); Young's modulus 9% low and 17% (58 cases, and 2 with no value). Over amorphous materials of all sorts, they were 1% high and 2% for 50 bond lengths, and 1% high and 13% for 53 coordination numbers. No formation energy or thermal conductivity was compared. Magnetisations were compared almost only for alloys rich in Fe, Co and Ni. The spins start parallel, so a dilute alloy can keep a moment here and really be no ferromagnet, as Co₄₅Y₅₅ did, with 0.12 T.", "properties": {"density": {"bar": "missed, with an error in a change of 9%, against a bar of 5.5% and 80% for predicting no change", "least_change_taken_as_resolved": "10%"}, "Young's modulus": {"bar": "missed, with an error in a change of 17% (20% among films), against a bar of 11% and 81% for predicting no change", "least_change_taken_as_resolved": "22%"}}}, "atoms_in_the_cell": {"Al": 18, "Ni": 16, "W": 63}, "density_g_per_cm3": 14.761, "youngs_modulus_gpa": null, "mean_coordination": 12.392, "mean_bond_length_angstrom": 2.811, "formation_energy_ev_per_atom": 0.208, "bulk_modulus_gpa": null, "shear_modulus_gpa": null, "failures": [], "structure_from_the_learned_potential": {"cubic_cell_side_angstrom": 11.366, "positions_angstrom": {"Al": [[8.244, 6.122, 7.949], [10.952, 3.14, 0.681], [9.999, 3.863, 3.249], [1.637, 9.754, 0.418], [2.451, 1.222, 8.051], [6.507, 9.758, 5.509], [5.414, 10.524, 1.6], [5.845, 3.338, 2.26], [2.738, 5.958, 0.686], [3.142, 3.456, 1.799], [4.711, 2.857, 5.393], [0.872, 3.521, 8.759], [8.43, 0.281, 4.149], [10.884, 11.061, 4.796], [9.044, 4.31, 10.134], [1.75, 1.927, 5.64], [1.405, 10.893, 3.042], [9.647, 2.52, 7.972]], "Ni": [[6.168, 7.385, 6.936], [10.945, 11.008, 0.229], [4.243, 7.65, 8.508], [3.22, 10.859, 1.539], [2.649, 3.638, 7.108], [7.926, 2.627, 3.66], [4.614, 6.857, 10.844], [4.626, 4.373, 0.107], [1.617, 3.911, 11.327], [10.884, 9.593, 6.862], [5.022, 4.941, 4.124], [2.657, 0.129, 10.444], [7.67, 3.791, 8.115], [3.552, 8.298, 1.311], [8.121, 6.743, 5.529], [10.266, 4.924, 8.136]], "W": [[0.752, 8.755, 4.589], [7.305, 1.189, 8.527], [3.318, 10.051, 8.295], [2.686, 4.138, 4.394], [8.772, 7.198, 10.588], [1.156, 7.609, 2.099], [7.66, 5.243, 3.226], [7.251, 2.145, 6.074], [8.608, 10.039, 0.639], [4.394, 9.531, 10.639], [1.702, 8.259, 7.268], [6.422, 4.934, 6.099], [1.617, 1.339, 0.965], [8.421, 8.65, 7.445], [6.7, 10.994, 10.65], [3.231, 2.645, 10.147], [10.343, 6.518, 3.872], [5.82, 5.448, 8.981], [3.364, 1.318, 3.561], [10.755, 7.777, 8.81], [6.043, 9.969, 8.035], [7.285, 1.03, 1.618], [8.518, 7.527, 2.169], [10.544, 6.975, 6.382], [0.762, 10.209, 9.155], [9.94, 5.626, 1.15], [4.898, 0.378, 6.42], [4.024, 8.46, 5.948], [6.61, 8.022, 9.556], [10.074, 2.058, 5.242], [9.342, 10.406, 9.33], [2.147, 7.74, 10.071], [1.624, 6.384, 5.104], [3.999, 9.851, 3.773], [8.97, 4.408, 5.749], [4.646, 1.45, 0.645], [0.813, 2.375, 3.216], [11.317, 0.675, 7.27], [7.03, 5.494, 0.276], [0.954, 5.028, 2.548], [0.265, 1.35, 9.918], [6.157, 7.432, 4.144], [5.231, 6.112, 1.943], [3.216, 5.226, 9.338], [0.345, 5.82, 10.47], [7.249, 9.637, 3.045], [4.777, 0.72, 9.259], [9.032, 1.359, 10.786], [8.725, 11.201, 6.739], [1.241, 5.843, 7.827], [2.075, 10.706, 5.941], [9.146, 8.961, 4.843], [6.475, 2.874, 10.55], [5.841, 0.699, 3.9], [3.965, 5.796, 6.597], [8.41, 3.347, 1.177], [10.073, 1.069, 2.23], [5.097, 3.103, 8.011], [0.222, 4.185, 5.577], [10.834, 8.462, 0.015], [3.474, 7.063, 3.579], [6.376, 8.278, 0.831], [10.378, 9.556, 2.537]]}}, "structure_relaxed_by_dft": {"cubic_cell_side_angstrom": 11.353, "positions_angstrom": {"Al": [[8.271, 6.125, 7.969], [10.842, 2.985, 0.686], [9.974, 3.797, 3.253], [1.678, 9.726, 0.396], [2.478, 1.341, 8.027], [6.481, 9.796, 5.503], [5.387, 10.53, 1.614], [5.764, 3.297, 2.41], [2.683, 5.943, 0.597], [3.12, 3.474, 1.697], [4.759, 2.889, 5.296], [0.85, 3.477, 8.712], [8.41, 0.308, 4.236], [10.928, 11.048, 4.8], [9.041, 4.364, 10.121], [1.792, 1.942, 5.607], [1.398, 10.834, 2.974], [9.632, 2.415, 8.06]], "Ni": [[6.17, 7.396, 6.898], [10.916, 10.989, 0.293], [4.285, 7.698, 8.468], [3.22, 10.874, 1.477], [2.601, 3.675, 7.01], [7.908, 2.632, 3.654], [4.615, 6.855, 10.835], [4.694, 4.389, 0.077], [1.394, 3.927, 11.336], [10.864, 9.553, 6.88], [5.08, 4.973, 4.126], [2.631, 0.112, 10.398], [7.692, 3.778, 8.141], [3.548, 8.275, 1.34], [8.084, 6.754, 5.465], [10.259, 4.849, 8.079]], "W": [[0.77, 8.731, 4.563], [7.204, 1.17, 8.501], [3.281, 10.105, 8.236], [2.73, 4.128, 4.302], [8.798, 7.276, 10.643], [1.158, 7.588, 2.107], [7.681, 5.258, 3.173], [7.262, 2.168, 6.088], [8.589, 9.996, 0.632], [4.376, 9.51, 10.591], [1.673, 8.299, 7.281], [6.468, 4.922, 6.136], [1.592, 1.335, 0.95], [8.385, 8.651, 7.381], [6.646, 10.992, 10.642], [3.123, 2.679, 10.26], [10.366, 6.427, 3.874], [5.884, 5.484, 9.003], [3.379, 1.326, 3.492], [10.695, 7.761, 8.771], [6.012, 9.995, 8.036], [7.307, 1.034, 1.62], [8.538, 7.523, 2.203], [10.509, 6.952, 6.348], [0.685, 10.115, 9.27], [9.999, 5.557, 1.147], [4.832, 0.398, 6.386], [3.991, 8.353, 5.869], [6.641, 8.064, 9.57], [10.116, 2.033, 5.291], [9.262, 10.437, 9.32], [2.182, 7.719, 9.992], [1.736, 6.361, 5.32], [3.971, 9.893, 3.817], [8.973, 4.42, 5.766], [4.65, 1.478, 0.651], [0.827, 2.353, 3.207], [0.035, 0.59, 7.284], [7.049, 5.603, 0.351], [0.959, 4.991, 2.545], [0.26, 1.3, 9.886], [6.131, 7.482, 4.099], [5.15, 6.086, 1.949], [3.311, 5.196, 9.25], [0.285, 5.804, 10.342], [7.25, 9.677, 3.029], [4.722, 0.806, 9.273], [8.985, 1.319, 10.791], [8.805, 11.226, 6.758], [1.228, 5.835, 7.856], [2.219, 10.711, 5.758], [9.149, 8.986, 4.868], [6.495, 2.874, 10.568], [5.855, 0.711, 3.92], [4.074, 5.716, 6.648], [8.353, 3.352, 1.173], [10.037, 0.99, 2.316], [5.112, 3.1, 7.925], [0.252, 4.168, 5.47], [10.878, 8.43, 0.069], [3.386, 6.978, 3.58], [6.323, 8.27, 0.881], [10.351, 9.548, 2.591]]}}, "notes_on_the_results": {"why_null": "Values of youngs_modulus_gpa, bulk_modulus_gpa and shear_modulus_gpa that aren't known to be sound are left out."}, "run_times": ["melt and quench on the learned potential PET-MAD-S 1.6, 6 runs (97 to 103 atoms): 3,681 to 5,333 s each on 4 vCPUs (Intel Xeon).", "r²SCAN relaxation in VASP, 6 runs (97 to 103 atoms): 1,267 to 2,462 s each on 16 vCPUs (AMD EPYC, Intel Xeon).", "r²SCAN elastic constants in VASP, 6 runs (97 to 103 atoms): 1,863 to 4,228 s each on 16 vCPUs (AMD EPYC, Intel Xeon)."]}